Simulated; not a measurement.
{"formula": "Nb3BAs", "space_group": "Cmcm", "property": "optical response and colour of a metal", "method": {"name": "r²SCAN", "program": "dft", "known_error": "In our tests on 21 metals, its reflectance near 633 nm missed the measured one by 4 percentage points in the median, but by 19 to 28 in copper, TiN and AuAl₂, and in an earlier test by 38 in VN."}, "notes": ["The spectrum is that of independent particles, without local fields or spin–orbit coupling. The free electrons' damping isn't calculated, but taken as 0.1 eV. The transitions between bands are smeared by 0.1 eV, and their lifetimes, which would smooth peaks and dips, are left out.", "A reflectance is a flat surface's at normal incidence, and the colour is that of its mirror reflection in daylight. They and ε are means over polarisations. The film is free-standing and has that mean ε, and the sunlight is AM1.5G. The sphere is far smaller than the wavelength, and a value for a range is a mean over photon energy.", "The lowest plasmon is taken as the first energy at which ε₁ rises through zero with an ε₂ under 2, or under 5 if that zero is sharp. The strongest peak of energy loss can lie far higher. Over 8 eV ε₁ often grazes zero, so the plasmon can be many eV wide, and another zero could have counted. Its energy hasn't been tested against measurement."], "structure": {"cell": {"a": 3.416, "b": 10.529, "c": 8.461}, "sites": [["Nb", "4c", 0, 0.057, 0.25], ["Nb", "8f", 0, 0.3637, 0.0576], ["B", "4a", 0, 0, 0], ["As", "4c", 0, 0.7442, 0.25]], "relaxed_in": "r²SCAN", "starting_structure": "a calculated one from the Open Quantum Materials Database"}, "values": {"unscreened_plasma_energy_of_free_electrons_eV": 3.76, "least_unscreened_plasma_energy_over_polarisations_eV": 3.53, "polarisation_of_plasmon_and_onset": "along c", "lowest_plasmon_eV": 21.03, "interband_onset_eV": null, "reflectance_percent": {"450 nm": 48, "550 nm": 52, "633 nm": 54, "650 nm": 54}, "permittivity_at_633_nm": {"ε1": 2.3, "ε2": 22}, "interband_ε2": {"0.5 eV": 64, "0.75 eV": 56, "1 eV": 42, "1.25 eV": 32, "1.5 eV": 26, "2 eV": 22, "3 eV": 17, "5 eV": 12}, "colour_CIELAB": {"L*": 77, "a*": 0, "b*": 4, "C*": 4}, "sunlight_absorbed_by_an_opaque_piece_percent": 43, "daylight_through_a_10_nm_film_percent": 22, "width_of_hyperbolic_range_eV": 0.0, "absorption_of_a_small_sphere_in_water_um2_per_um3": {"400 to 700 nm": 13, "700 to 1350 nm": 4.8}, "mean_interband_ε2_from_800_to_2500_nm": 43}, "ground_state": {"method": "r²SCAN", "program": "dft", "energy_above_hull_meV_per_atom": 103, "magnetic_order": "none"}, "notes_on_the_results": {"notes": ["The free electrons' plasma energy is 3.76 eV (3.5 along a, 3.6 along b and 4.2 along c). The plasmon is given for light polarised along c, where the crystal conducts best. That polarisation's ε₁ first rises through zero at 1.46 eV, but with an ε₂ of 24 that is too damped to count as a plasmon. The lowest zero that is sharp, or has little loss, is the plasmon at 21.03 eV.", "For light polarised along c, the ε₂ of the transitions between bands is already over 1 at 0.3 eV, the lowest energy that is looked at, so no onset is given. A clear window, in which it stays under 1 just above the plasmon, is looked for only where the plasmon lies under 5 eV.", "At 633 nm, depending on the polarisation, it reflects 55% along a, 56% along b and 49% along c, a contrast of 7 points.", "The absorption of a small sphere of it in water has no strong, clear peak between 0.5 and 5 eV, but rises to 41 μm² per μm³ by 5 eV. The sphere's plasmon needs ε₁ near −3.5 and a small ε₂.", "From 3.83 eV to 4.81 eV, ε₁ is negative for one polarisation and positive for another, and that is the widest of several such stretches. But to count as hyperbolic it has to be larger in size than ε₂ in both, and no such range is 0.05 eV wide. Within that stretch it comes nearest at 4.44 eV, where ε is 1.1 + 11i along a, 0.70 + 13i along b and −1.1 + 11i along c."]}, "run_times": {"this_property": ["r²SCAN single point with independent-particle optics (10 atoms, 432 k-points, 216-point k-mesh for the optics, 137 bands, k·p interpolation between the k-points): 2.3 min on 4 vCPUs (Intel Xeon)."]}}